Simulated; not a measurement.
{"conductor": "CuAl2 (θ phase)", "boundary": "Σ5 (310)[001] symmetric tilt boundary", "disorientation_deg": 36.9, "guest": "W in place of Al", "series": ["The resistance that guests add to the Σ5 (310)[001] symmetric tilt boundary of CuAl2 (θ phase)", "The resistance that W adds to conductors' grain boundaries"], "method": "Landauer transmission at zero bias between two semi-infinite perfect crystals, from plane-wave PAW DFT in our DFT code, in r²SCAN, PBEsol and LAK (the meta-GGA of Lebeda, Aschebrock and Kümmel), all on one structure. The junction's potential comes from a slab of 162 atoms, with about 15 Å or more of each crystal, k-points that span 38 Å or more, a Gaussian smearing of 0.1 eV and no search for lower electronic states. Each crystal's potential comes from a bulk run of its own. The plane waves fade out smoothly around 450 eV in r²SCAN, 360 eV in PBEsol and 570 eV in LAK. The conductance per area, G, is averaged over the electrons' energies at 300 K, with the atoms at rest, and is summed over 1,001 inequivalent k-points in r²SCAN, which the program refined. With G₁ and G₂ the perfect crystals' ballistic conductances, the specific resistance is 1/G − (1/G₁ + 1/G₂)/2, a formula that takes the arriving electrons' directions to be randomised. 1 fΩ m² is 10⁻¹⁵ Ω m². Those sizes and methods are of the cell with 2.2 guests per nm². The clean boundary has the same cutoffs, in its own repeat.", "structure_found_by": "The clean boundary is flat, ordered and at 0 K. 829 trials on interatomic potentials, ranked by the learned potential PET-MAD, proposed its forms, at the crystal's own composition. r²SCAN relaxed the best in a periodic bicrystal, whose boundaries are about 13 Å apart, and this is the lowest that ended soundly, or the simplest that ties with it. It was then set between two perfect crystals at r²SCAN's lattice, which were held at the offset of that bicrystal's grains, and r²SCAN relaxed the 21 Å between them again, in a slab with about 7 Å or more of each. At 1.1 guests per nm², a learned potential proposed the guest's sites, r²SCAN relaxed 7 of them, and the lowest sound one was taken. Each denser cell starts from that site in a smaller repeat, with no new search, so it needn't be the lowest form at its coverage, and whether it would form wasn't calculated. Every cell was relaxed as a bicrystal with guests at one of its two boundaries, whose grains could part and slide, and then between perfect crystals as the clean one was. The guests are an ordered array, and not a random one. The dilute guest had no moment over 0.1 μB, so no cell has spin.", "tests": "On 15 ordered grain boundaries in 11 conductors, 25 Å of each crystal in the slab changed the resistance by at most 0.5%. Relaxing a region about 10 Å thicker around each of those boundaries changed its resistance by at most 2%. As a second code, SIESTA with TBtrans repeated 200 of our smaller ordered boundaries in PBEsol, on the same structures and by the same formula. Of those, 95 had a guest, and 183 were drawn at random. It gave no result on 2 more. Our DFT code's whole resistance differed from SIESTA's by a median 1.3%, and by at most 20%. In seven null tests, in which the guest was the host's own atom in a shaken supercell, the resistance came within 1.5% of the clean boundary's, and our margin for a real change is twice that. Without the refined run, what the guests add in the main method moved by a median 0.2% of the clean boundary's resistance, and by at most 3%, in 51 cells of 19 cases. A null test at copper's coherent twin was then 3.6% off, so without that run the margin is 7% at a boundary that reflects under a tenth.", "lab_check": "We found no usable measurement of what a known amount of an impurity adds to a boundary's resistance. On elemental metals' clean boundaries this method missed its lab check, as in earlier studies, since real polycrystals resisted up to several times as much.", "doubts": ["Some of these results are doubtful; see the notes after them."], "the_dilute_site": {"about": "In r²SCAN, PBEsol and RPBE, on r²SCAN's structures, scaled to each method's lattice, at a fixed length and at 0 K. A negative energy favours the boundary over the guest's lowest such site in the bulk. In 20 tests, twice the area moved such an energy by about 0.04 eV on average (3 to 6% of the mean size), and by 0.2 eV at most. The lab check above isn't of these energies.", "sort": "in place of Al", "distance_from_the_boundary's_plane_A": 0.0, "segregation_energy_eV": {"r²SCAN": -0.55, "PBEsol": -0.51, "RPBE": -0.5}}, "by_coverage": [{"guests_per_nm2": 1.1, "guests'_spacing_along_their_rows_and_between_those_A": [9.6, 9.5], "doubts": ["Some of these results are doubtful; see the notes after them."], "results": {"r²SCAN": {"specific_resistance_fOhm_m2": 0.77, "conductance_per_fOhm_m2": 0.5405, "perfect_crystal's_ballistic_conductance_per_fOhm_m2": 0.926, "percent_of_channels_reflected": 41.6, "program's_estimate_of_the_k_sum's_error_in_the_conductance_percent": 0.7}, "PBEsol": {"specific_resistance_fOhm_m2": 0.729, "conductance_per_fOhm_m2": 0.5636, "perfect_crystal's_ballistic_conductance_per_fOhm_m2": 0.957, "percent_of_channels_reflected": 41.1, "program's_estimate_of_the_k_sum's_error_in_the_conductance_percent": 0.7}, "LAK": {"specific_resistance_fOhm_m2": 0.786, "conductance_per_fOhm_m2": 0.5303, "perfect_crystal's_ballistic_conductance_per_fOhm_m2": 0.91, "percent_of_channels_reflected": 41.7, "program's_estimate_of_the_k_sum's_error_in_the_conductance_percent": 0.7}}, "clean_boundary's_specific_resistance_fOhm_m2": {"r²SCAN": 0.502, "PBEsol": 0.447, "LAK": 0.524}, "added_resistance_fOhm_m2": {"r²SCAN": 0.268, "PBEsol": 0.282, "LAK": 0.262}, "added_as_percent_of_the_clean": {"r²SCAN": 53, "PBEsol": 63, "LAK": 50}, "agreement": "All 3 methods with a value have it raise the resistance, by 50% to 63%.", "in_r²SCAN": {"guest's_neighbours_within_1.25_times_its_shortest_bonds_A": {"Al": [2.61, 2.61, 2.86, 2.87, 2.87, 2.87, 2.87, 2.91, 2.91, 2.94, 2.94], "Cu": [2.72, 2.72]}, "widening_over_the_clean_boundary_A": 0.02, "grains'_slide_from_the_start_A": 0.0, "largest_change_in_a_distance_under_3.5_A_from_the_start_A": 0.06, "guest's_Bader_charge_e": "left out, as the program doubted its basins"}, "notes_on_the_results": {"doubts": ["In r²SCAN and PBEsol and LAK this cell or the clean one lacks the second, refined self-consistent run, so their difference is less sure."]}}, {"guests_per_nm2": 2.2, "guests'_spacing_along_their_rows_and_between_those_A": [4.8, 9.5], "doubts": ["Some of these results are doubtful; see the notes after them."], "results": {"r²SCAN": {"specific_resistance_fOhm_m2": 0.978, "conductance_per_fOhm_m2": 0.4853, "perfect_crystal's_ballistic_conductance_per_fOhm_m2": 0.924, "percent_of_channels_reflected": 47.5, "program's_estimate_of_the_k_sum's_error_in_the_conductance_percent": 0.8}, "PBEsol": {"specific_resistance_fOhm_m2": 0.919, "conductance_per_fOhm_m2": 0.5088, "perfect_crystal's_ballistic_conductance_per_fOhm_m2": 0.955, "percent_of_channels_reflected": 46.7, "program's_estimate_of_the_k_sum's_error_in_the_conductance_percent": 0.7}, "LAK": {"specific_resistance_fOhm_m2": 0.992, "conductance_per_fOhm_m2": 0.4777, "perfect_crystal's_ballistic_conductance_per_fOhm_m2": 0.908, "percent_of_channels_reflected": 47.4, "program's_estimate_of_the_k_sum's_error_in_the_conductance_percent": 0.7}}, "clean_boundary's_specific_resistance_fOhm_m2": {"r²SCAN": 0.502, "PBEsol": 0.447, "LAK": 0.524}, "added_resistance_fOhm_m2": {"r²SCAN": 0.476, "PBEsol": 0.471, "LAK": 0.468}, "added_as_percent_of_the_clean": {"r²SCAN": 95, "PBEsol": 105, "LAK": 89}, "agreement": "All 3 methods with a value have it raise the resistance, by 89% to 105%.", "in_r²SCAN": {"guest's_neighbours_within_1.25_times_its_shortest_bonds_A": {"Al": [2.61, 2.61, 2.81, 2.87, 2.87, 2.87, 2.87, 2.87, 2.87, 2.95, 2.95], "Cu": [2.72, 2.72]}, "widening_over_the_clean_boundary_A": -0.01, "grains'_slide_from_the_start_A": 0.0, "largest_change_in_a_distance_under_3.5_A_from_the_start_A": 0.18, "guest's_Bader_charge_e": -2.26}, "notes_on_the_results": {"doubts": ["In r²SCAN and PBEsol and LAK this cell or the clean one lacks the second, refined self-consistent run, so their difference is less sure."]}}], "the_boundary": {"about": "In r²SCAN, for the clean boundary in the periodic bicrystal. A bond joins unlike atoms within 3.2 Å. An atom is disturbed if its neighbours lie, as a root mean square, over a tenth of the shortest bond from their places in either grain.", "lattice_constants_A": [6.001, 6.001, 4.8], "energy_J_m2": 0.273, "excess_volume_A3_per_A2": 0.07, "repeat's_area_A2": 45.5, "the_boundary's_plane_is": "a mirror", "disturbed_atoms_per_nm2": 22.0, "net_bonds_missing_per_nm2": 0.0, "shortest_distances_A": {"bicrystal": {"Al–Al": 2.64, "Al–Cu": 2.38, "Cu–Cu": 2.35}, "bulk": {"Al–Al": 2.7, "Al–Cu": 2.56, "Cu–Cu": 2.4}}}, "structure_at_2.2_guests_per_nm2": {"guest's_place_among_the_atoms_between_counted_from_0": 31, "repeat_in_the_plane_A": [[4.7997, 0.0, 0.0], [2.3999, 9.4891, 0.0]], "lower_crystal": {"fills_the_heights_below_A": 2.878, "vectors_A": [[4.7997, 0.0, 0.0], [-2.3999, 9.4891, 0.0], [-2.3999, 3.7956, 1.8978]], "atoms_A": [["Cu", 1.195, 2.861, 5.724], ["Cu", 3.595, 2.861, 5.724], ["Al", -0.005, -0.591, 7.882], ["Al", 2.395, 4.414, 7.362], ["Al", -0.005, 2.601, 7.967], ["Al", 2.395, 1.223, 7.278]]}, "atoms_between_A": [["Al", 4.795, 3.121, 3.479], ["Al", 4.795, 6.315, 3.564], ["Cu", 5.997, 8.553, 3.819], ["Cu", 3.593, 8.553, 3.819], ["Al", 2.395, 1.297, 4.087], ["Al", 2.395, 4.508, 4.172], ["Al", 2.395, 6.918, 5.38], ["Al", 4.795, 0.62, 5.459], ["Cu", 1.196, 2.859, 5.712], ["Cu", 3.594, 2.859, 5.712], ["Al", 4.795, 5.105, 5.981], ["Al", 4.795, 8.277, 6.058], ["Al", 2.395, 1.195, 7.244], ["Al", 2.395, 4.426, 7.315], ["Cu", 3.592, 6.656, 7.63], ["Cu", 5.998, 6.656, 7.63], ["Al", 2.395, 8.884, 7.867], ["Al", 4.795, 2.543, 7.949], ["Al", 4.795, 4.979, 9.133], ["Al", 4.795, 8.189, 9.267], ["Cu", 3.581, 0.909, 9.512], ["Cu", 1.209, 0.909, 9.512], ["Al", 2.395, 3.166, 9.669], ["Al", 2.395, 6.399, 9.882], ["Al", 4.795, 2.459, 11.056], ["Al", 2.395, 8.825, 11.142], ["Cu", 3.568, 4.673, 11.336], ["Cu", 1.221, 4.673, 11.336], ["Al", 4.794, 6.821, 11.681], ["Al", 2.395, 0.572, 11.892], ["Al", 2.395, 2.898, 13.337], ["W", 4.794, 1.186, 13.338], ["Al", 2.395, 5.898, 13.339], ["Al", 4.795, 4.0, 13.339], ["Cu", 5.998, 8.235, 13.339], ["Cu", 3.59, 8.235, 13.339], ["Al", 2.395, 0.573, 14.784], ["Al", 4.795, 6.821, 14.996], ["Cu", 1.221, 4.673, 15.341], ["Cu", 3.568, 4.673, 15.341], ["Al", 2.395, 8.826, 15.534], ["Al", 4.795, 2.459, 15.62], ["Al", 2.395, 6.4, 16.796], ["Al", 2.395, 3.167, 17.008], ["Cu", 1.209, 0.909, 17.165], ["Cu", 3.581, 0.91, 17.165], ["Al", 4.795, 8.19, 17.41], ["Al", 4.795, 4.98, 17.544], ["Al", 4.795, 2.544, 18.728], ["Al", 2.395, 8.885, 18.81], ["Cu", 5.998, 6.657, 19.047], ["Cu", 3.592, 6.657, 19.047], ["Al", 2.395, 4.427, 19.363], ["Al", 2.395, 1.196, 19.433], ["Al", 4.795, 8.278, 20.619], ["Al", 4.795, 5.106, 20.696], ["Cu", 3.594, 2.86, 20.965], ["Cu", 1.196, 2.86, 20.965], ["Al", 4.795, 0.621, 21.218], ["Al", 2.395, 6.919, 21.297], ["Al", 2.395, 4.509, 22.505], ["Al", 2.395, 1.298, 22.59], ["Cu", 3.593, 8.554, 22.858], ["Cu", 5.997, 8.554, 22.858], ["Al", 4.795, 6.316, 23.113], ["Al", 4.795, 3.122, 23.198]], "upper_crystal": {"fills_the_heights_above_A": 23.799, "vectors_A": [[-4.7997, 0.0, 0.0], [2.3999, -9.4891, 0.0], [2.3999, -3.7956, 1.8978]], "atoms_A": [["Cu", 1.195, 0.964, 17.157], ["Cu", -1.205, 0.964, 17.157], ["Al", 2.395, 4.415, 19.315], ["Al", -0.005, -0.589, 18.795], ["Al", 2.395, 1.224, 19.399], ["Al", -0.005, 2.602, 18.71]]}}, "notes_on_the_results": {"doubts": ["Its disturbed atoms lie in separate layers, or spread over more than 9 Å, so it may include a fault beside the named boundary, and its values are those of the whole."]}, "run_times": ["r²SCAN relaxation between two leads, in our DFT code (114 atoms): 16 s on one H200.", "r²SCAN relaxation of a bicrystal and its third vector, in our DFT code, 2 runs (84 to 168 atoms): 63 to 159 s each on 32 vCPUs (AMD EPYC 9755, Intel Xeon 6975P-C).", "r²SCAN relaxation of a bicrystal and its third vector, in our DFT code, 2 runs (84 to 168 atoms): 10 to 11 s each on one H100.", "r²SCAN relaxation between two leads, in our DFT code, 2 runs (114 to 228 atoms): 95 to 261 s each on 32 vCPUs (AMD EPYC 9755, Intel Xeon 6975P-C).", "r²SCAN transmission in our DFT code, 2 runs (162 to 324 atoms): 82 to 332 s each on one H100.", "PBEsol transmission in our DFT code (324 atoms): 251 s on one H100.", "LAK transmission in our DFT code, 2 runs (162 to 324 atoms): 117 to 405 s each on one H100.", "PBEsol transmission in our DFT code, 2 runs (162 atoms): 914 to 1,477 s each on 32 vCPUs (AMD EPYC, AMD EPYC 9755).", "r²SCAN transmission in our DFT code (162 atoms): 2,373 s on 32 vCPUs (AMD EPYC 9755).", "LAK transmission in our DFT code (162 atoms): 2,009 s on 32 vCPUs (AMD EPYC)."]}